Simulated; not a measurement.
{"formula": "BaAg(SO4)2", "space_group": "C2/m", "property": "refractive index and optical absorption", "method": {"name": "r²SCAN by independent particles, moved to HSE06's gap, without excitons, local fields, phonons or spin–orbit coupling", "program": "dft", "known_error": "We have no test on magnets, and in our tests on 54 other crystals with direct gaps over 1.2 eV, it missed the refractive index measured below the gap by 3% on average."}, "notes": ["The onsets share the error of HSE06's gap. We have no test on such magnets, and in our tests on 44 magnetic insulators of 3d metals HSE06 missed the measured gap by 0.7 eV on average.", "The remaining notes are on the crystal's structure and ground state.", "r²SCAN can choose the wrong magnetic order, or give one to a crystal that really has none."], "caution": "Some of these results are doubtful; see the notes after them.", "structure": {"cell": {"a": 8.626, "b": 5.254, "c": 8.009, "beta": 92.51}, "sites": [["Ag", "2a", 0, 0, 0], ["Ba", "2c", 0, 0, 0.5], ["S", "4i", 0.3878, 0, 0.7776], ["O", "4i", 0.276, 0, 0.9053], ["O", "4i", 0.321, 0, 0.6029], ["O", "8j", 0.0087, 0.2694, 0.2082]], "relaxed_in": "r²SCAN", "starting_structure": "a calculated one, made by putting other elements into a structure from the Materials Project or the Crystallography Open Database and relaxing it with the learned potential PET-OMat"}, "values": {"refractive_index_at_long_wavelengths": 1.84, "electronic_permittivity": 3.4, "refractive_index_at_589_nm": 2.28, "refractive_index_at_589_nm_by_polarisation": {"at 15° from a": 1.66, "at 17° from c": 2.04, "along b": 2.95}, "birefringence_at_long_wavelengths": 0.405, "birefringence_at_589_nm": 1.291, "abbe_number": null, "onset_of_direct_absorption_at_1_per_μm_eV": 2.28, "onset_above_band_gap_eV": 0.05, "onset_of_direct_absorption_at_10_per_μm_eV": 2.28, "direct_absorption_at_589_nm_per_μm": 0, "efficiency_of_an_ideal_solar_cell_0.5_μm_thick_by_direct_absorption_percent": 16.2}, "ground_state": {"method": "r²SCAN", "program": "dft", "energy_above_hull_meV_per_atom": 43, "magnetic_order": "antiferromagnetic"}, "notes_on_the_results": {"notes": ["Every transition is moved up by 1.37 eV, which makes the least direct gap 2.28 eV, as in HSE06. The band gap in HSE06 is 2.23 eV, and without phonons nothing is absorbed between the two.", "The transition across r²SCAN's least direct gap is weak: its Kane energy 2|p|²/m is 0.18 eV, as a mean over polarisations. No transition at that point up to 3.0 eV higher has a mean Kane energy of 1 eV. But absorption is strong just above that gap, so the transition across the least direct gap doesn't describe the edge.", "Some polarisation reaches 1 per μm at 2.28 eV, and at 5.16 eV all of them do, a spread of 2.88 eV. The first polarisation lies along b and the last at 7° from a, 88° apart. In between, the strongest absorption falls back to 0.01 per μm, at 4.02 eV.", "Up to 9 eV, the mean ε₂, smoothed, has peaks of 3.9 at 3.2 eV and 1.3 at 5.0 eV.", "The mean index doesn't rise from 656 nm to 486, where it is 2.07 and 1.72, so it has no Abbe number.", "Sunlight (AM1.5G) offers 10.1 mA/cm² above the band gap of 2.23 eV, of which a film 500 nm thick on a mirror, with no reflection at its front, absorbs 9.1 by direct transitions. With only the radiative loss of a perfect absorber with that gap, a film's efficiency would be 16.2%. That is as uncertain as the absorption near the edge.", "The shift exceeds the gap that it corrects, so the strength of the absorption near the edge is uncertain. Where that absorption is strong, the index is uncertain too, even at long wavelengths. In a magnet one shift for all transitions is crude, and those within an ion's own shell, which colour many such crystals, are missing. Local fields, which are strong in a molecule or a molecular ion, would lower the index most along its bonds, and can halve the birefringence.", "The remaining notes are on the crystal's structure and ground state.", "Without a U, the gap in r²SCAN of a compound with moments on an open d shell can be several times too narrow."]}, "run_times": {"this_property": ["HSE06 single point with band energies (24 atoms, 24 k-points, bands at 8 k-points, spin-polarised): 77 s on 16 vCPUs (AMD EPYC).", "r²SCAN single point with independent-particle optics, 2 runs (24 atoms, 112 k-points, spin-polarised): 41 s (1 k-point for the optics, 42 empty bands) and 27 min (86 empty bands) on 16 vCPUs (AMD EPYC).", "Together these used 7.8 vCPU-hours."]}}